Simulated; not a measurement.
{"formula": "Fe4PdAl5", "space_group": "P4/mmm", "property": "Bader charges", "method": {"name": "r²SCAN, with Bader's analysis of the density", "program": "our DFT code", "known_error": "In our tests on over 100 crystals, our DFT code's and VASP's mean charges of an element differed by 0.01 e in the median, and by about 0.3 e at most, in perchlorates, where our DFT code's match a calculation with all the electrons."}, "notes": ["Sites are numbered by element in the order of the structure's list, and are given only where an element's atoms differ by 0.05 e or more.", "A Bader charge is not an oxidation state: in a salt it's usually smaller, and in an alloy it also counts how the atoms share the space.", "Our own script averages the atoms' charges, and gives any maximum of the density on a bond between two like atoms of a non-metal or metalloid to those atoms.", "Electrons between the atoms, as in an electride, count as an atom's unless the density has a maximum there.", "The remaining notes are on the crystal's structure and ground state.", "r²SCAN puts the magnetic metals Cr, Fe and Co too low in energy beside many of their compounds, so one that has been made can seem unstable, most of all where that element is among its competing phases.", "r²SCAN can give a metal moments that are too large, or that the real one lacks, and can choose the wrong order."], "values": {"mean_charges_e": {"Fe": -1.61, "Pd": -1.67, "Al": 1.63}, "charges_of_unlike_sites_e": {"Fe1": -1.77, "Fe2": -1.46, "Al1": 1.61, "Al2": 1.67, "Al3": 1.6}, "mean_basin_volumes_Å3": {"Fe": 17.9, "Pd": 21.2, "Al": 6.8}}, "structure": {"cell": {"a": 2.982, "c": 14.273}, "sites": [["Fe", "2g", 0, 0, 0.2098], ["Fe", "2g", 0, 0, 0.4056], ["Pd", "1a", 0, 0, 0], ["Al", "1d", 0.5, 0.5, 0.5], ["Al", "2h", 0.5, 0.5, 0.1125], ["Al", "2h", 0.5, 0.5, 0.3038]], "relaxed_in": "r²SCAN", "starting_structure": "a calculated one from the Alexandria database"}, "ground_state": {"method": "r²SCAN", "program": "our DFT code", "energy_above_hull_meV_per_atom": 42, "magnetic_order": "antiferromagnetic"}, "run_times": {"this_property": ["Our DFT code, r²SCAN single point with Bader charges (20 atoms, 392 k-points, spin-polarised): 45 s on 16 vCPUs (AMD EPYC)."]}}